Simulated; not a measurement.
{"formula": "Rb3Pr3P4S16", "space_group": "P-1", "property": "point defect", "of": {"defect": "Mg on Pr's site", "site": ["Pr", "2i", 0.2462, 0.4685, 0.9978]}, "method": {"name": "HSE06 supercell at one k-point, with the atoms held where r²SCAN+rVV10 left them after a search in PBEsol, and corrected for its size", "program": "VASP 6.6.1, with our DFT code for the band gap and the permittivities, and pydefect 0.10.1 for the correction", "known_error": "Only two deep acceptors' levels were checked, which were 0.06 and 0.13 eV deeper than measured; it binds localised holes less deeply than our study in r²SCAN, by up to 2 eV in the widest gaps."}, "notes": ["Only the nearest neighbours are listed, so longer bonds may be left out.", "The remaining notes are on the crystal's structure and ground state.", "Pr is calculated as trivalent, with its 4f electrons held in the core, so their moment and levels are left out. Its PAW file is pslibrary's, regenerated with an added f projector that was set by agreement with VASP.", "The gap in r²SCAN+rVV10 is usually too narrow, but the 4f levels that are left out, above all Pr's and Tb's, can really lie inside a wide gap, and make the real one narrower still."], "caution": "Some of these results are doubtful; see the notes after them.", "values": {"host_band_gap_eV": 3.27, "stable_charges": [0, -1], "further_charges_may_be_stable": true, "transition_levels": [{"charges": "0/-1", "above_valence_band_eV": null, "below_conduction_band_eV": null}]}, "structure": {"cell": {"a": 9.267, "b": 10.505, "c": 14.499, "alpha": 83.52, "beta": 87.93, "gamma": 80.34}, "sites": [["Rb", "2i", 0.1105, 0.1901, 0.2537], ["Rb", "2i", 0.231, 0.4207, 0.6492], ["Rb", "2i", 0.2934, 0.9181, 0.923], ["Pr", "2i", 0.2462, 0.4685, 0.9978], ["Pr", "2i", 0.2571, 0.7193, 0.2644], ["Pr", "2i", 0.2681, 0.9836, 0.5254], ["P", "2i", 0.0329, 0.2791, 0.9021], ["P", "2i", 0.0528, 0.7465, 0.489], ["P", "2i", 0.4944, 0.4281, 0.1848], ["P", "2i", 0.4928, 0.0647, 0.6853], ["S", "2i", 0.0011, 0.6839, 0.9612], ["S", "2i", 0.0589, 0.9133, 0.3959], ["S", "2i", 0.0581, 0.876, 0.1244], ["S", "2i", 0.0752, 0.5581, 0.1751], ["S", "2i", 0.1279, 0.5891, 0.4228], ["S", "2i", 0.1569, 0.2522, 0.4667], ["S", "2i", 0.1799, 0.747, 0.6011], ["S", "2i", 0.252, 0.2593, 0.883], ["S", "2i", 0.2732, 0.0803, 0.7038], ["S", "2i", 0.2862, 0.6311, 0.8281], ["S", "2i", 0.3957, 0.9414, 0.1949], ["S", "2i", 0.3943, 0.2885, 0.1389], ["S", "2i", 0.43, 0.4662, 0.314], ["S", "2i", 0.4436, 0.6016, 0.0959], ["S", "2i", 0.4476, 0.1016, 0.3789], ["S", "2i", 0.4511, 0.7852, 0.4058]], "relaxed_in": "r²SCAN+rVV10", "starting_structure": "a measured one from the Crystallography Open Database"}, "ground_state": {"method": "r²SCAN+rVV10", "program": "our DFT code", "energy_above_hull_meV_per_atom": 0, "magnetic_order_without_4f_moments": "none"}, "notes_on_the_results": {"notes": ["Charges from +1 to −1 were calculated, in a supercell of 104 atoms whose images lie 12.8 Å apart. There, at one mean-value k-point, away from Γ, VASP relaxed eleven defect structures with PBEsol, and then, with r²SCAN+rVV10, the best at each charge that the defect held. A relaxation stops, often at its first step in the second functional, once it is predicted to gain under 4 meV more in the first or 8 meV in the second, and that gain is counted. One that runs out of steps may have up to 50 meV left. The size correction (after Kumagai and Oba) uses a static permittivity of 6.2 to 9.6 by axis. Of three sites it is on the one that is lowest at a charge of −1, by 0.28 and 0.33 eV in PBEsol. Its other charges were started only there, and on another site its levels may differ.", "VASP then ran HSE06 on two of the defect's structures and on the perfect cell, with the atoms held. Those are the states that were stable in r²SCAN or might become so, and the hybrid hasn't tested any other charge. The valence-band top is the perfect cell's highest level, moved by r²SCAN's step from its k-point to the true top, and the gap of 3.3 eV is HSE06's by our DFT code. The 4f electrons of Pr are held in the core, so any band edge, level or trapping that they would bring is left out.", "As the Fermi level rises through the gap, the defect's charge goes from 0 to −1. (0/−1) isn't settled: at a charge of 0, the study in r²SCAN, with self-interaction taken out, traps its hole, and the hybrid binds it less than that study does, and by under 0.6 eV if at all, on a structure from that study. It isn't known whether the defect can turn positive.", "Counting from the valence-band top, the study from r²SCAN+rVV10's energies, in the same gap, has (0/−1) at 0.75 eV. That study's energy at a charge of 0 isn't plain r²SCAN's, whose self-interaction tends to spread a carrier. The trapped hole's energy is taken from its orbital, as calculated in the same structure without that carrier.", "At a charge of −1, it has 6 S at 2.51 to 2.85 Å, where Pr had 8 S at 2.85 to 3.14 Å and 1 P at 3.45 Å (of which 1 P is now 3.70 Å away and 2 S are now 4.03 to 4.16 Å away), and lies 0.5 Å off the site.", "With self-interaction taken out, the study in r²SCAN traps a hole 0.75 eV from the valence-band top, at a charge of 0. Methods can differ by half an eV or more on such a carrier, even on one structure.", "These further numbers aren't settled. A state at a charge of 0 isn't counted, since a carrier is bound less than in r²SCAN with its self-interaction taken out. If it is counted, then by HSE06's own states, at 0 and −1, (0/−1) lies 0.36 eV above the valence-band top.", "No starting structure put a second hole into the first one's distortion, so a state with two may lie lower than any here, which would deepen its level or add one.", "HSE06 often makes so wide a gap too narrow, by a few tenths of an eV or, in the widest, by over 2 eV, so levels may lie further from one edge or both than is given, and one just inside the true gap may be missed."]}, "run_times": {"this_property": ["Our DFT code, r²SCAN single point, 2 runs (52 atoms): 21 s (8 k-points) and 33 s (32 k-points) on 16 vCPUs (Intel Xeon).", "Our DFT code, r²SCAN single point with band energies, 4 runs (52 atoms): from 17 s (18 k-points, bands at 4 k-points) to 90 s (8 k-points, bands at 41 k-points) on 16 vCPUs (Intel Xeon), summing to 3.5 min.", "Our DFT code, HSE06 single point with band energies (52 atoms, 4 k-points, bands at 3 k-points): 13 min on 32 vCPUs (Intel Xeon).", "Our DFT code, r²SCAN DFPT Γ-point phonons, permittivity and Born charges with their ground state (52 atoms, 12 k-points, 16-point k-mesh for the field's response in a reduced basis): 2.4 h on 16 vCPUs (AMD EPYC).", "pydefect, finite-size charge corrections, 22 runs: 2 to 6 s each on 4 vCPUs, summing to 71 s.", "Its runs, timed or not, include those on the perfect crystal, and the semilocal search for the defect's structures."]}}